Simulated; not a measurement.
{"formula": "Au5Ga2Al2", "space_group": "P-1", "property": "relaxed structure and formation energy", "method": {"name": "r²SCAN", "program": "our DFT code", "known_error": "On alloys and other crystals with few anions or none in our tests, it missed measured formation enthalpies by 0.05 eV per atom and volumes by 1.5% on average. Its competing phases and elements may have used any of our builds. Put on one zero, their energies agreed within 0.13 meV per atom in nine of ten, but about one magnetic run in fifty ended in another state."}, "notes": ["A learned potential took the relaxation's first steps, and DFT finished it. No distortion of lower symmetry was looked for, except any that an order of spins or orbitals brings, so the crystal may be unstable against one.", "The values with spin–orbit coupling rest on a further run, with no atom moved. All the others leave it out. In our tests on six compounds, our DFT code and VASP differed by 0.01 eV per atom on average in the coupling's effect on the formation energy.", "The hull is built from a list of measured and predicted phases of these elements, in the same method. Most of those were relaxed by a learned potential and then loosely by DFT, which in a few left the potential's cell as it was.", "In our tests the cohesive energies of 22 transition metals missed by 0.4 eV per atom on average, and a compound carries its elements' errors in proportion.", "The states at the Fermi level are averaged over about 0.1 eV.", "A label such as Au1 counts that element's sites, in the structure's order.", "The formation energy is relative to fcc Au, α-Ga and fcc Al.", "Our list of phases has no other structure of this formula, so none was compared."], "structure": {"cell": {"a": 4.492, "b": 5.162, "c": 7.11, "alpha": 79.41, "beta": 77.56, "gamma": 85.32}, "sites": [["Au", "1a", 0, 0, 0], ["Au", "2i", 0.3071, 0.7794, 0.5465], ["Au", "2i", 0.4933, 0.6693, 0.1419], ["Ga", "2i", 0.2577, 0.2061, 0.2363], ["Al", "2i", 0.0956, 0.3013, 0.6551]], "relaxed_in": "r²SCAN", "before_relaxation": {"source": "a calculated one from the Alexandria database", "space_group": "P-1", "cell": {"a": 4.561, "b": 5.207, "c": 7.19, "alpha": 79.44, "beta": 77.4, "gamma": 85.7}, "sites": [["Au", "1a", 0, 0, 0], ["Au", "2i", 0.3036, 0.7798, 0.5477], ["Au", "2i", 0.4897, 0.6735, 0.1426], ["Ga", "2i", 0.263, 0.2051, 0.2369], ["Al", "2i", 0.0985, 0.302, 0.6542]]}}, "values": {"formation_energy_eV_per_atom": -0.233, "energy_above_hull_meV_per_atom": 67, "cohesive_energy_eV_per_atom": 3.56, "band_gap_eV": 0.0, "states_at_fermi_level_per_eV_per_atom": 0.25, "unenhanced_sommerfeld_coefficient_mJ_per_K2_per_mol_of_atoms": 0.59, "density_g_per_cm3": 12.38, "volume_Å3_per_atom": 17.56, "magnetic_order": "none", "formation_energy_with_spin_orbit_eV_per_atom": -0.249, "band_gap_with_spin_orbit_eV": 0.0, "states_at_fermi_level_with_spin_orbit_per_eV_per_atom": 0.25, "dimensions_of_bonding": 3, "is_polar": false, "nearest_neighbours_Å": {"Au–Al": 2.61, "Au–Ga": 2.61}, "neighbours": {"Au1": "2 Al at 2.62 Å, 2 Ga at 2.64 Å and 4 Au (2 at 2.85 and 2 at 2.92 Å)", "Au2": "4 Al (2 at 2.64, 1 at 2.79 and 1 at 2.96 Å), 3 Ga (1 at 2.67, 1 at 2.75 and 1 at 2.85 Å) and 3 Au (1 at 2.87, 1 at 2.96 and 1 at 3.12 Å)", "Au3": "2 Al at 2.61 and 2.73 Å, 3 Ga (1 at 2.61, 1 at 2.66 and 1 at 3.02 Å) and 5 Au at 2.85 to 3.12 Å", "Ga": "7 Au at 2.61 to 3.02 Å and 3 Al (1 at 3.02, 1 at 3.03 and 1 at 3.06 Å)", "Al": "7 Au at 2.61 to 2.96 Å, 1 Al at 2.95 Å and 3 Ga (1 at 3.02, 1 at 3.03 and 1 at 3.06 Å)"}, "lowest_mixture_of_other_formulas": [{"formula": "Au7Al4", "space_group": "P2_1/m", "share_of_atoms": 0.489, "formation_energy_eV_per_atom": -0.349, "structure_is_from": "our own calculations"}, {"formula": "AuGa", "space_group": "Pnma", "share_of_atoms": 0.444, "formation_energy_eV_per_atom": -0.219, "structure_is_from": "the Materials Project"}, {"formula": "AuAl2", "space_group": "Fm-3m", "share_of_atoms": 0.067, "formation_energy_eV_per_atom": -0.483, "structure_is_from": "the Materials Project"}], "energy_above_that_mixture_meV_per_atom": 67}, "notes_on_the_results": {"notes": ["No lower state came from starting with parallel spins."]}, "run_times": {"relaxation_and_ground_state": ["The learned potential PET-MAD, first guess at the structure, which DFT may not use (9 atoms): 23 s on 4 vCPUs (AMD EPYC).", "Our DFT code, r²SCAN single point, 2 runs (9 atoms): 13 s (216 k-points, light settings) and 20 s (60 k-points, spin-polarised) on 4 vCPUs.", "Our DFT code, r²SCAN single point, 3 runs (9 atoms): from 10 s (216 k-points, spin-polarised, light settings) to 13 s (600 k-points) on 16 vCPUs (AMD EPYC), summing to 33 s.", "Our DFT code, r²SCAN relaxation, 2 runs (9 atoms, 8 steps): 22 s (280 k-points) and 31 s (600 k-points) on 16 vCPUs (AMD EPYC).", "Our DFT code, r²SCAN single point with band energies (9 atoms, 320 k-points, bands at 734 k-points): 21 s on 16 vCPUs (AMD EPYC).", "Our DFT code, r²SCAN single point with density of states (9 atoms, 128 k-points, 1,024-point k-mesh for the density of states): 12 s on 16 vCPUs (AMD EPYC).", "Our DFT code, r²SCAN+SOC single point with density of states (9 atoms, 128 k-points, 1,024-point k-mesh for the density of states): 51 s on 16 vCPUs (AMD EPYC).", "Together these used 49 vCPU-minutes."]}}